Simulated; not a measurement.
{"formula": "K2MnRh2S6", "space_group": "C2/m", "property": "relaxed structure and formation energy", "method": {"name": "r²SCAN", "program": "dft", "known_error": "On compounds other than oxides and halides in our tests, it missed measured formation enthalpies by 0.06 eV per atom and volumes by 1.6% on average. Its competing phases and elements may have used any of our builds. Put on one zero, their energies agreed within 0.13 meV per atom in nine of ten, but about one magnetic run in fifty ended in another state."}, "notes": ["A learned potential took the relaxation's first steps, and DFT finished it. No distortion of lower symmetry was looked for, except any that an order of spins or orbitals brings, so the crystal may be unstable against one.", "The hull is built from a list of measured and predicted phases of these elements, in the same method. Most of those were relaxed by a learned potential and then loosely by DFT, which in a few left the potential's cell as it was.", "In our tests the cohesive energies of 22 transition metals missed by 0.4 eV per atom on average, and a compound carries its elements' errors in proportion.", "A label such as S1 counts that element's sites, in the structure's order.", "Our list of phases has no other structure of this formula, so none was compared.", "Its gap is called direct or indirect in the zone of the magnetic cell, which is twice as large as the crystal's primitive cell and folds its bands.", "r²SCAN can choose the wrong magnetic order, or give one to a crystal that really has none."], "caution": "Some of these results are doubtful; see the notes after them.", "structure": {"cell": {"a": 6.143, "b": 10.659, "c": 7.497, "beta": 106.16}, "sites": [["K", "4g", 0, 0.1679, 0], ["Mn", "2c", 0, 0, 0.5], ["Rh", "4h", 0, 0.3326, 0.5], ["S", "4i", 0.2748, 0, 0.33], ["S", "8j", 0.2237, 0.1647, 0.6695]], "relaxed_in": "r²SCAN", "before_relaxation": {"source": "a calculated one from the Alexandria database", "space_group": "C2/m", "cell": {"a": 6.199, "b": 10.751, "c": 7.487, "beta": 106.44}, "sites": [["K", "4g", 0, 0.1682, 0], ["Mn", "2c", 0, 0, 0.5], ["Rh", "4h", 0, 0.3324, 0.5], ["S", "4i", 0.2733, 0, 0.3319], ["S", "8j", 0.2229, 0.1639, 0.668]]}}, "values": {"formation_energy_eV_per_atom": -0.944, "energy_above_hull_meV_per_atom": 0, "cohesive_energy_eV_per_atom": 3.99, "band_gap_eV": 1.06, "gap_is_direct": false, "least_direct_gap_eV": 1.12, "density_g_per_cm3": 3.74, "volume_Å3_per_atom": 21.43, "magnetic_order": "antiferromagnetic", "kind_of_order_is_decided_in_this_method": true, "net_moment_μB_per_formula_unit": 0.0, "dimensions_of_bonding": 3, "is_polar": false, "nearest_neighbours_Å": {"Mn–S": 2.37, "Rh–S": 2.39, "K–S": 3.14}, "neighbours": {"K": "6 S (4 at 3.14 and 2 at 3.15 Å)", "Mn": "6 S (4 at 2.37 and 2 at 2.38 Å) [MnS₆ octahedron, angles 84 to 96°]", "Rh": "6 S (4 at 2.39 and 2 at 2.40 Å) [RhS₆ octahedron, angles 83 to 97°]", "S1": "1 Mn at 2.38 Å, 2 Rh at 2.40 Å and 2 K at 3.14 Å", "S2": "1 Mn at 2.37 Å, 2 Rh at 2.39 Å and 2 K at 3.14 and 3.15 Å"}, "shortest_distances_of_other_pairs_Å": {"K–K": 3.53, "Rh–Rh": 3.54, "Mn–Rh": 3.54}, "lowest_mixture_of_other_formulas": [{"formula": "KRh4S8", "space_group": "C2/m", "share_of_atoms": 0.591, "formation_energy_eV_per_atom": -0.701, "structure_is_by_analogy": true}, {"formula": "K2MnS2", "space_group": "Ibam", "share_of_atoms": 0.199, "formation_energy_eV_per_atom": -1.35, "structure_is_from": "the Materials Project"}, {"formula": "K2Mn3S4", "space_group": "P2/c", "share_of_atoms": 0.153, "formation_energy_eV_per_atom": -1.301, "structure_is_from": "the Materials Project"}, {"formula": "K2S3", "space_group": "Cmc2_1", "share_of_atoms": 0.057, "formation_energy_eV_per_atom": -0.955, "structure_is_from": "the Materials Project"}], "energy_above_that_mixture_meV_per_atom": -7}, "notes_on_the_results": {"notes": ["Through its 6 S, Mn shares edges with 6 Rh. Through its 6 S, Rh shares edges with 3 Mn and 3 Rh. That count leaves out K.", "The formation energy is relative to bcc K, antiferromagnetic δ-Mn (lower in r²SCAN than its usual form), fcc Rh and orthorhombic S₈.", "The relaxed crystal is itself among the listed phases, one from Alexandria.", "Without a U, the gap in r²SCAN of a compound with moments on an open d shell can be several times too narrow."]}, "run_times": {"relaxation_and_ground_state": ["The learned potential PET-OMat, first guess at the structure, which DFT may not use (11 atoms): 8 s on 4 vCPUs (AMD EPYC).", "r²SCAN single point, 9 runs (spin-polarised): from 10 s (11 atoms, 30 k-points, light settings) to 29 s (22 atoms, 20 k-points, light settings) on 4 vCPUs (Intel Xeon), summing to 2.5 min.", "r²SCAN single point, 4 runs (spin-polarised): from 4 s (22 atoms, 18 k-points, light settings) to 22 s (22 atoms, 90 k-points) on 16 vCPUs, summing to 48 s.", "r²SCAN relaxation (11 atoms, 45 k-points, spin-polarised, 5 steps): 7 s on 16 vCPUs (AMD EPYC).", "r²SCAN single point with band energies, 2 runs (22 atoms, 90 k-points, spin-polarised): 25 s (bands at 51 k-points) and 1.9 min (bands at 110 k-points) on 16 vCPUs.", "Together these used 61 vCPU-minutes."]}}